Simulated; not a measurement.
{"material": "BeCu on ZnO(10-10)", "family": "contacts to zinc oxide and gallium oxide", "design": {"semiconductor": "ZnO", "face": "(10-10)", "contact": "BeCu"}, "name": "BeCu on ZnO(10-10)", "semiconductor": "ZnO", "semiconductor_face": "(10-10)", "contact": "BeCu", "contact_structure": "relaxed from COD 9008807", "contact_space_group": "Pm-3m", "spin": "none, so any magnetic order is left out", "terminating_element": null, "segregated_element": null, "method": "Periodic cells of alternating semiconductor and contact, each with two interfaces and its own orientation of the contact, which takes the strain. The learned potential PET-MAD chose each cell's endings and arrangement. Our DFT code then relaxed all but the semiconductor's middle in r²SCAN (PAW, 480 eV). A barrier joins r²SCAN's Fermi level to the bulk's HSE06 band edges through the electrostatic potential in that middle, with spin–orbit coupling in the valence edge. It and the interface energy are means of the cell's two interfaces. The interface energy is against the bulk semiconductor and the strained contact, whose strain energy is the learned potential's, at the chemical potentials given, which are in the middle of any range that is left free, and against the pure element for any added atoms. That with no reservoir has each cell at the potentials that favour it least, of those that the two crystals allow. A relaxation has settled once its forces are under 0.12 eV/Å and the next step promises under 0.03 eV, or once they are under 0.35 eV/Å and two steps have gained under 0.03 eV.", "check_against_measurements": {"summary": "This method failed its comparison with measurements on such contacts. Against published electron barriers of 28 contacts on ZnO and β-Ga₂O₃, it was 0.57 eV off (root mean square), and 0.28 eV too low on average. The difference between two contacts was 0.75 eV off, which is worse than the 0.25 eV of predicting none, as it makes barriers vary with the metal far more than measured ones do. Compounds and interface energies are unchecked. That comparison came before the search was made to favour stoichiometric faces, and a rerun of most of its cases was still worse than predicting none. The calculated gaps of ZnO and β-Ga₂O₃ are only 2.50 and 4.19 eV, against a measured 3.35 (as quoted in Allen's thesis, University of Canterbury, 2008) and 4.88 (as quoted by Mock et al., Physical Review B 96, 245205, 2017), so hole barriers are probably too low. So these values are this method's, and aren't known to be a real contact's.", "properties": {}}, "notes": ["every interface is clean and at 0 K; the search lets the outer 3 to 4 Å of each crystal mix, which for a reactive metal can take up most or all of the contact, as that may be only 11 Å thick", "the search is short and can miss the lowest arrangement, and the barriers have no image lowering or band bending", "the k-mesh is shifted to leave out the zone's centre, so states at a band's very edge aren't sampled; a negative barrier means that the Fermi level lies in the band, and its size is rough", "VASP supplied the band edges' small steps from the k-mesh to the true extrema, and the spin–orbit shift", "in choosing the cells, any more or less O than a stoichiometric face has was priced at whichever end of the semiconductor's range of chemical potentials favours it least"], "caution": "Some of these results are doubtful; see the notes after them.", "electron_barrier_eV": -0.37, "hole_barrier_eV": 2.87, "hse06_band_gap_eV": 2.5, "interface_energy_J_per_m2": -1.81, "interface_energy_with_no_reservoir_J_per_m2": -0.32, "values_are": "means over the cells", "cells_without_a_result": 0, "barrier_standard_error_eV": 0.2, "barrier_standard_error_is": "from the difference between a cell's two interfaces", "chemical_potentials_against_the_elements_eV": {"Zn": -1.64, "O": -1.64, "Be": -0.11, "Cu": -0.11}, "cells": [{"contact_face": "(100)", "contact_strains_percent": [-2.3, -3.1], "area_angstrom2": 67.7, "formula": "Be47Cu40O65Zn56", "electron_barrier_eV": -0.29, "hole_barrier_eV": 2.79, "interface_energy_J_per_m2": -2.41, "rough_electron_barriers_at_the_semiconductors_upper_and_lower_faces_from_the_field_in_its_middle_eV": [-0.42, -0.16], "k_mesh": [6, 2, 1], "largest_force_eV_per_angstrom": 0.103, "relaxation_settled": true, "thickest_mixed_layer_angstrom": 2.2, "contact_atoms": 87, "contact_atoms_over_3.6_angstrom_from_the_semiconductors": 46, "structure_from_the_learned_potential": {"lattice_angstrom": [[0.0, 5.226, 0.0], [-12.955, 0.0, 0.0], [-6.198, 0.804, 33.906]], "species": ["Be", "Be", "Be", "Be", "Be", "Be", "Be", "Be", "Be", "Be", "Cu", "Cu", "Cu", "Cu", "Cu", "Cu", "Cu", "Cu", "Cu", "Cu", "Be", "Be", "Be", "Be", "O", "Be", "O", "O", "Be", "Be", "O", "Zn", "O", "O", "O", "Zn", "O", "Be", "Be", "O", "Zn", "O", "O", "O", "Zn", "Zn", "Zn", "O", "Zn", "O", "O", "O", "Zn", "Zn", "Zn", "Zn", "O", "Zn", "O", "Zn", "O", "Zn", "O", "Zn", "O", "Zn", "O", "Zn", "O", "Zn", "O", "Zn", "O", "Zn", "O", "Zn", "O", "Zn", "O", "Zn", "O", "Zn", "O", "Zn", "O", "Zn", "O", "Zn", "O", "Zn", "O", "Zn", "O", "Zn", "O", "Zn", "O", "Zn", "O", "Zn", "O", "Zn", "O", "Zn", "O", "Zn", "O", "Zn", "O", "Zn", "O", "Zn", "O", "Zn", "O", "Zn", "O", "Zn", "O", "Zn", "Zn", "Zn", "Zn", "O", "O", "O", "O", "Zn", "Zn", "O", "Zn", "O", "O", "O", "Zn", "Zn", "Zn", "Zn", "Zn", "O", "O", "O", "Be", "Be", "O", "O", "Be", "O", "Be", "O", "O", "Be", "O", "Zn", "Be", "Be", "Be", "Zn", "Cu", "Cu", "Cu", "Cu", "Cu", "Cu", "Cu", "Cu", "Cu", "Cu", "Be", "Be", "Be", "Be", "Be", "Be", "Be", "Be", "Be", "Be", "Cu", "Cu", "Cu", "Cu", "Cu", "Cu", "Cu", "Cu", "Cu", "Cu", "Be", "Be", "Be", "Be", "Be", "Be", "Be", "Be", "Be", "Be", "Cu", "Cu", "Cu", "Cu", "Cu", "Cu", "Cu", "Cu", "Cu", "Cu"], "cartesian_positions_angstrom": [[-10.655, 0.106, -13.753], [-7.988, 0.128, -13.742], [-5.394, 0.131, -13.722], [-0.356, 0.172, -13.688], [-0.324, 2.733, -13.653], [-5.413, 2.773, -13.672], [-10.647, 2.746, -13.643], [-8.021, 2.745, -13.622], [-2.849, 0.174, -13.632], [-2.845, 2.774, -13.605], [-6.704, 1.399, -12.396], [-11.983, 4.072, -12.388], [-9.35, 1.337, -12.371], [-6.707, 4.083, -12.345], [-11.969, 1.364, -12.318], [-9.296, 4.109, -12.316], [-4.162, 1.458, -12.303], [-4.142, 4.088, -12.295], [-1.572, 4.119, -12.209], [-1.577, 1.497, -12.185], [-10.643, 2.74, -11.261], [-8.094, 2.673, -11.054], [-12.815, 5.137, -10.407], [-10.497, 0.78, -9.925], [-1.166, 4.518, -9.804], [-2.253, 0.463, -9.766], [-1.814, 1.949, -9.662], [-7.691, 2.34, -9.627], [-5.097, 0.679, -9.554], [-7.77, 0.728, -9.527], [-5.138, 2.222, -9.516], [-3.467, 3.109, -9.444], [-3.685, 5.188, -9.37], [-11.865, 0.438, -9.365], [-6.459, 5.114, -9.286], [-9.702, 3.34, -9.351], [-9.22, 0.201, -9.252], [-0.889, 3.076, -9.121], [-6.382, 3.027, -8.988], [-0.11, 3.184, -7.744], [-12.84, 5.214, -7.627], [-6.477, 3.184, -7.402], [-3.215, 3.206, -7.418], [-9.771, 3.272, -7.425], [-3.225, 5.149, -7.297], [-9.715, 0.04, -7.274], [-6.46, 5.14, -7.234], [-1.523, 0.571, -6.63], [-11.454, 2.619, -6.631], [-4.831, 0.61, -6.482], [-8.067, 0.649, -6.473], [-11.363, 0.649, -6.51], [-8.142, 2.617, -6.521], [-4.824, 2.578, -6.517], [-1.607, 2.547, -6.537], [-4.856, -0.021, -4.591], [-4.859, 3.239, -4.668], [-1.602, 0.0, -4.679], [-1.612, 3.238, -4.71], [-11.344, -0.012, -4.638], [-11.356, 3.232, -4.747], [-8.099, -0.01, -4.592], [-8.1, 3.25, -4.671], [-6.478, 2.62, -3.74], [-6.478, 0.64, -3.74], [-3.239, 2.62, -3.74], [-3.239, 0.64, -3.74], [0.0, 2.62, -3.74], [0.0, 0.64, -3.74], [-9.716, 2.62, -3.74], [-9.716, 0.64, -3.74], [-3.239, 0.008, -1.87], [-3.239, 3.253, -1.87], [0.0, 0.008, -1.87], [0.0, 3.253, -1.87], [-9.716, 0.008, -1.87], [-9.716, 3.253, -1.87], [-6.478, 0.008, -1.87], [-6.478, 3.253, -1.87], [-4.858, 2.62, -0.935], [-4.858, 0.64, -0.935], [-1.619, 2.62, -0.935], [-1.619, 0.64, -0.935], [-11.336, 2.62, -0.935], [-11.336, 0.64, -0.935], [-8.097, 2.62, -0.935], [-8.097, 0.64, -0.935], [-1.619, 0.008, 0.935], [-1.619, 3.253, 0.935], [-11.336, 0.008, 0.935], [-11.336, 3.253, 0.935], [-8.097, 0.008, 0.935], [-8.097, 3.253, 0.935], [-4.858, 0.008, 0.935], [-4.858, 3.253, 0.935], [-3.239, 2.62, 1.87], [-3.239, 0.64, 1.87], [0.0, 2.62, 1.87], [0.0, 0.64, 1.87], [-9.716, 2.62, 1.87], [-9.716, 0.64, 1.87], [-6.478, 2.62, 1.87], [-6.478, 0.64, 1.87], [0.0, 0.008, 3.74], [0.0, 3.253, 3.74], [-9.716, 0.008, 3.74], [-9.716, 3.253, 3.74], [-6.478, 0.008, 3.74], [-6.478, 3.253, 3.74], [-3.239, 0.008, 3.74], [-3.239, 3.253, 3.74], [-1.622, 2.617, 4.622], [-1.618, 0.646, 4.658], [-11.331, 2.607, 4.602], [-11.338, 0.638, 4.663], [-8.089, 2.612, 4.652], [-8.094, 0.628, 4.701], [-4.87, 2.626, 4.691], [-4.86, 0.633, 4.729], [-1.614, 5.199, 6.465], [-11.316, 5.192, 6.476], [-8.058, 5.2, 6.533], [-4.905, 5.219, 6.575], [-11.324, 3.226, 6.496], [-1.61, 3.227, 6.527], [-8.071, 3.21, 6.552], [-4.908, 3.22, 6.643], [-12.919, 2.564, 7.349], [-9.719, 2.563, 7.358], [-3.217, 0.638, 7.442], [-3.24, 2.616, 7.413], [-12.946, 0.589, 7.43], [-9.724, 0.59, 7.449], [-6.488, 0.601, 7.629], [-6.53, 2.601, 7.702], [-2.968, 0.05, 9.23], [-6.615, 4.663, 9.222], [-0.004, 5.137, 9.22], [-9.707, 5.175, 9.264], [-12.93, 3.125, 9.298], [-9.836, 3.168, 9.3], [-2.755, 3.211, 9.371], [-1.364, 2.509, 9.7], [-8.549, 2.576, 9.872], [-8.331, 1.069, 10.11], [-1.449, 0.98, 10.116], [-11.357, 3.255, 10.17], [-4.616, 4.812, 10.222], [-4.054, 3.311, 10.33], [-11.358, 4.939, 10.338], [-4.915, 2.197, 10.862], [-4.746, 0.745, 11.246], [-11.331, 2.225, 11.329], [-6.74, 3.46, 11.47], [-11.528, 0.74, 11.492], [-8.158, 0.839, 11.579], [-1.381, 0.921, 11.721], [-1.348, 3.691, 11.917], [-10.23, 2.291, 13.048], [-12.884, 2.23, 13.168], [-5.201, 2.223, 13.16], [-2.801, 4.97, 13.228], [-12.822, 4.962, 13.24], [-2.668, 2.23, 13.236], [-7.74, 2.213, 13.302], [-5.26, 4.871, 13.306], [-7.749, 4.825, 13.328], [-10.246, 4.881, 13.264], [-1.289, 3.585, 14.55], [-1.299, 0.961, 14.55], [-11.596, 3.553, 14.59], [-11.555, 0.983, 14.591], [-3.938, 3.528, 14.646], [-9.093, 1.007, 14.633], [-9.098, 3.481, 14.642], [-3.967, 0.997, 14.677], [-6.405, 3.481, 14.698], [-6.417, 0.994, 14.699], [-5.154, 2.252, 16.166], [-2.563, 2.259, 16.002], [0.012, 2.253, 15.97], [-10.372, 2.254, 16.076], [-7.762, 2.245, 16.034], [-5.168, 4.861, 16.079], [-2.582, 4.877, 15.977], [0.01, 4.884, 15.952], [-10.349, 4.871, 16.028], [-7.765, 4.861, 15.96], [-6.507, 3.577, 17.422], [-3.839, 3.573, 17.442], [-1.272, 3.569, 17.37], [-11.664, 3.578, 17.381], [-9.043, 3.578, 17.386], [-6.501, 0.925, 17.436], [-3.84, 0.928, 17.455], [-1.278, 0.941, 17.409], [-11.663, 0.937, 17.409], [-9.044, 0.934, 17.397], [-5.192, 2.256, 18.824], [-2.561, 2.262, 18.824], [0.033, 2.269, 18.784], [-10.34, 2.269, 18.785], [-7.794, 2.267, 18.787], [-5.202, 4.848, 18.824], [-2.553, 4.842, 18.822], [0.028, 4.851, 18.783], [-10.332, 4.865, 18.784], [-7.789, 4.868, 18.823]]}, "structure_relaxed_in_r2scan": {"lattice_angstrom": [[0.0, 5.226, 0.0], [-12.955, 0.0, 0.0], [-6.212, 0.798, 33.978]], "species": ["Be", "Be", "Be", "Be", "Be", "Be", "Be", "Be", "Be", "Be", "Cu", "Cu", "Cu", "Cu", "Cu", "Cu", "Cu", "Cu", "Cu", "Cu", "Be", "Be", "Be", "Be", "O", "Be", "O", "O", "Be", "Be", "O", "Zn", "O", "O", "O", "Zn", "O", "Be", "Be", "O", "Zn", "O", "O", "O", "Zn", "Zn", "Zn", "O", "Zn", "O", "O", "O", "Zn", "Zn", "Zn", "Zn", "O", "Zn", "O", "Zn", "O", "Zn", "O", "Zn", "O", "Zn", "O", "Zn", "O", "Zn", "O", "Zn", "O", "Zn", "O", "Zn", "O", "Zn", "O", "Zn", "O", "Zn", "O", "Zn", "O", "Zn", "O", "Zn", "O", "Zn", "O", "Zn", "O", "Zn", "O", "Zn", "O", "Zn", "O", "Zn", "O", "Zn", "O", "Zn", "O", "Zn", "O", "Zn", "O", "Zn", "O", "Zn", "O", "Zn", "O", "Zn", "O", "Zn", "O", "Zn", "Zn", "Zn", "Zn", "O", "O", "O", "O", "Zn", "Zn", "O", "Zn", "O", "O", "O", "Zn", "Zn", "Zn", "Zn", "Zn", "O", "O", "O", "Be", "Be", "O", "O", "Be", "O", "Be", "O", "O", "Be", "O", "Zn", "Be", "Be", "Be", "Zn", "Cu", "Cu", "Cu", "Cu", "Cu", "Cu", "Cu", "Cu", "Cu", "Cu", "Be", "Be", "Be", "Be", "Be", "Be", "Be", "Be", "Be", "Be", "Cu", "Cu", "Cu", "Cu", "Cu", "Cu", "Cu", "Cu", "Cu", "Cu", "Be", "Be", "Be", "Be", "Be", "Be", "Be", "Be", "Be", "Be", "Cu", "Cu", "Cu", "Cu", "Cu", "Cu", "Cu", "Cu", "Cu", "Cu"], "cartesian_positions_angstrom": [[-10.66, 0.116, -13.789], [-7.962, 0.146, -13.769], [-5.377, 0.142, -13.761], [-0.314, 0.184, -13.725], [-0.283, 2.73, -13.681], [-5.391, 2.792, -13.712], [-10.651, 2.754, -13.653], [-8.005, 2.75, -13.647], [-2.832, 0.184, -13.682], [-2.826, 2.779, -13.66], [-6.673, 1.427, -12.424], [-11.97, 4.085, -12.38], [-9.336, 1.335, -12.414], [-6.69, 4.091, -12.377], [-11.951, 1.364, -12.32], [-9.286, 4.122, -12.376], [-4.139, 1.476, -12.359], [-4.113, 4.099, -12.347], [-1.535, 4.12, -12.286], [-1.562, 1.487, -12.261], [-10.598, 2.735, -11.276], [-8.087, 2.688, -11.091], [-12.842, 5.128, -10.415], [-10.507, 0.832, -9.918], [-1.176, 4.524, -9.76], [-2.255, 0.469, -9.742], [-1.826, 1.948, -9.612], [-7.697, 2.342, -9.655], [-5.095, 0.681, -9.546], [-7.783, 0.736, -9.54], [-5.129, 2.219, -9.496], [-3.467, 3.113, -9.414], [-3.69, 5.182, -9.362], [-11.876, 0.432, -9.381], [-6.465, 5.143, -9.29], [-9.735, 3.328, -9.356], [-9.23, 0.207, -9.261], [-0.899, 3.077, -9.1], [-6.392, 2.976, -8.985], [-0.11, 3.189, -7.728], [-12.844, 5.231, -7.658], [-6.493, 3.178, -7.404], [-3.224, 3.219, -7.375], [-9.772, 3.277, -7.414], [-3.232, 5.164, -7.307], [-9.72, 0.043, -7.301], [-6.471, 5.14, -7.266], [-1.521, 0.574, -6.625], [-11.456, 2.622, -6.634], [-4.848, 0.609, -6.478], [-8.073, 0.647, -6.47], [-11.365, 0.652, -6.512], [-8.153, 2.614, -6.52], [-4.841, 2.576, -6.517], [-1.606, 2.552, -6.532], [-4.856, -0.022, -4.599], [-4.862, 3.238, -4.659], [-1.6, -0.001, -4.69], [-1.611, 3.239, -4.694], [-11.345, -0.01, -4.65], [-11.356, 3.235, -4.737], [-8.098, -0.009, -4.601], [-8.101, 3.25, -4.663], [-6.478, 2.62, -3.74], [-6.478, 0.64, -3.74], [-3.239, 2.62, -3.74], [-3.239, 0.64, -3.74], [0.0, 2.62, -3.74], [0.0, 0.64, -3.74], [-9.716, 2.62, -3.74], [-9.716, 0.64, -3.74], [-3.239, 0.008, -1.87], [-3.239, 3.253, -1.87], [0.0, 0.008, -1.87], [0.0, 3.253, -1.87], [-9.716, 0.008, -1.87], [-9.716, 3.253, -1.87], [-6.478, 0.008, -1.87], [-6.478, 3.253, -1.87], [-4.858, 2.62, -0.935], [-4.858, 0.64, -0.935], [-1.619, 2.62, -0.935], [-1.619, 0.64, -0.935], [-11.336, 2.62, -0.935], [-11.336, 0.64, -0.935], [-8.097, 2.62, -0.935], [-8.097, 0.64, -0.935], [-1.619, 0.008, 0.935], [-1.619, 3.253, 0.935], [-11.336, 0.008, 0.935], [-11.336, 3.253, 0.935], [-8.097, 0.008, 0.935], [-8.097, 3.253, 0.935], [-4.858, 0.008, 0.935], [-4.858, 3.253, 0.935], [-3.239, 2.62, 1.87], [-3.239, 0.64, 1.87], [0.0, 2.62, 1.87], [0.0, 0.64, 1.87], [-9.716, 2.62, 1.87], [-9.716, 0.64, 1.87], [-6.478, 2.62, 1.87], [-6.478, 0.64, 1.87], [0.0, 0.008, 3.74], [0.0, 3.253, 3.74], [-9.716, 0.008, 3.74], [-9.716, 3.253, 3.74], [-6.478, 0.008, 3.74], [-6.478, 3.253, 3.74], [-3.239, 0.008, 3.74], [-3.239, 3.253, 3.74], [-1.621, 2.615, 4.629], [-1.617, 0.643, 4.653], [-11.334, 2.607, 4.61], [-11.336, 0.638, 4.657], [-8.091, 2.606, 4.648], [-8.093, 0.624, 4.699], [-4.867, 2.622, 4.692], [-4.862, 0.631, 4.723], [-1.609, 5.198, 6.467], [-11.317, 5.194, 6.478], [-8.059, 5.195, 6.543], [-4.901, 5.219, 6.582], [-11.326, 3.228, 6.495], [-1.606, 3.228, 6.521], [-8.087, 3.208, 6.536], [-4.901, 3.218, 6.632], [-12.919, 2.565, 7.366], [-9.728, 2.568, 7.381], [-3.211, 0.635, 7.435], [-3.232, 2.612, 7.424], [-12.94, 0.59, 7.43], [-9.724, 0.596, 7.448], [-6.49, 0.59, 7.633], [-6.528, 2.56, 7.598], [-2.968, 0.06, 9.237], [-6.636, 4.584, 9.206], [-0.004, 5.147, 9.234], [-9.722, 5.203, 9.278], [-12.932, 3.132, 9.29], [-9.832, 3.184, 9.296], [-2.774, 3.211, 9.351], [-1.374, 2.55, 9.759], [-8.537, 2.611, 9.89], [-8.344, 1.089, 10.128], [-1.45, 0.993, 10.098], [-11.367, 3.255, 10.169], [-4.635, 4.81, 10.187], [-4.085, 3.306, 10.28], [-11.359, 4.93, 10.355], [-4.94, 2.193, 10.838], [-4.794, 0.736, 11.222], [-11.33, 2.208, 11.305], [-6.691, 3.456, 11.529], [-11.536, 0.733, 11.511], [-8.211, 0.893, 11.604], [-1.396, 0.924, 11.702], [-1.34, 3.684, 11.94], [-10.239, 2.289, 13.034], [-12.901, 2.228, 13.212], [-5.15, 2.213, 13.206], [-2.784, 4.975, 13.266], [-12.825, 4.973, 13.262], [-2.633, 2.218, 13.264], [-7.734, 2.209, 13.321], [-5.233, 4.874, 13.292], [-7.746, 4.839, 13.314], [-10.266, 4.885, 13.29], [-1.269, 3.606, 14.599], [-1.287, 0.949, 14.617], [-11.608, 3.54, 14.604], [-11.553, 1.011, 14.613], [-3.903, 3.524, 14.654], [-9.108, 1.016, 14.642], [-9.111, 3.482, 14.639], [-3.943, 1.002, 14.719], [-6.394, 3.488, 14.676], [-6.405, 0.989, 14.713], [-5.149, 2.264, 16.168], [-2.551, 2.263, 16.035], [0.024, 2.256, 16.01], [-10.369, 2.261, 16.125], [-7.764, 2.249, 16.036], [-5.161, 4.854, 16.065], [-2.579, 4.877, 16.009], [0.033, 4.89, 15.982], [-10.346, 4.872, 16.044], [-7.767, 4.861, 15.957], [-6.506, 3.587, 17.426], [-3.834, 3.579, 17.46], [-1.262, 3.579, 17.385], [-11.67, 3.587, 17.422], [-9.026, 3.584, 17.414], [-6.482, 0.918, 17.439], [-3.848, 0.928, 17.474], [-1.271, 0.942, 17.433], [-11.663, 0.937, 17.453], [-9.032, 0.933, 17.419], [-5.186, 2.263, 18.847], [-2.562, 2.267, 18.864], [0.025, 2.274, 18.829], [-10.334, 2.273, 18.81], [-7.771, 2.26, 18.815], [-5.199, 4.842, 18.862], [-2.552, 4.847, 18.868], [0.021, 4.856, 18.835], [-10.323, 4.871, 18.809], [-7.769, 4.872, 18.862]]}}, {"contact_face": "(100)", "contact_strains_percent": [3.2, -1.6], "area_angstrom2": 50.8, "formula": "Be42Cu35O49Zn45", "electron_barrier_eV": -0.46, "hole_barrier_eV": 2.96, "interface_energy_J_per_m2": -1.21, "rough_electron_barriers_at_the_semiconductors_upper_and_lower_faces_from_the_field_in_its_middle_eV": [-0.83, -0.08], "k_mesh": [4, 4, 1], "largest_force_eV_per_angstrom": 0.072, "relaxation_settled": true, "thickest_mixed_layer_angstrom": 2.0, "contact_atoms": 77, "contact_atoms_over_3.6_angstrom_from_the_semiconductors": 42, "structure_from_the_learned_potential": {"lattice_angstrom": [[3.239, 5.226, 0.0], [-6.478, 5.226, 0.0], [0.986, 0.501, 36.536]], "species": ["Be", "Be", "Be", "Be", "Be", "Be", "Be", "Cu", "Cu", "Cu", "Cu", "Cu", "Cu", "Cu", "Be", "Be", "Zn", "Be", "Be", "O", "Zn", "Be", "O", "O", "Be", "Be", "Zn", "O", "Zn", "O", "O", "Zn", "Zn", "O", "O", "Zn", "O", "Zn", "O", "O", "O", "Zn", "Zn", "Zn", "Zn", "O", "Zn", "O", "Zn", "O", "Zn", "O", "Zn", "O", "Zn", "O", "Zn", "O", "Zn", "O", "Zn", "O", "Zn", "O", "Zn", "O", "Zn", "O", "Zn", "O", "Zn", "O", "Zn", "O", "Zn", "O", "Zn", "O", "Zn", "O", "Zn", "O", "Zn", "O", "Zn", "O", "Zn", "O", "Zn", "O", "Zn", "O", "Zn", "Zn", "Zn", "O", "O", "O", "Zn", "O", "O", "O", "Zn", "Zn", "Zn", "Zn", "Zn", "O", "O", "Be", "O", "O", "Be", "O", "O", "Be", "O", "Zn", "Be", "Be", "Be", "Be", "Cu", "Cu", "Cu", "Cu", "Cu", "Cu", "Cu", "Be", "Be", "Be", "Be", "Be", "Be", "Be", "Cu", "Cu", "Cu", "Cu", "Cu", "Cu", "Cu", "Be", "Be", "Be", "Be", "Be", "Be", "Be", "Cu", "Cu", "Cu", "Cu", "Cu", "Cu", "Cu", "Be", "Be", "Be", "Be", "Be", "Be", "Be", "Cu", "Cu", "Cu", "Cu", "Cu", "Cu", "Cu"], "cartesian_positions_angstrom": [[-2.033, 3.814, -14.474], [-3.461, 5.974, -14.414], [-0.703, 1.45, -14.397], [0.263, 5.299, -14.349], [1.666, 2.948, -14.346], [-2.612, 9.571, -14.285], [-1.289, 7.451, -14.23], [-0.201, 3.508, -13.165], [0.764, 7.293, -13.154], [-3.823, 4.081, -13.088], [-5.334, 6.197, -13.022], [-1.725, 5.56, -12.962], [2.096, 4.815, -12.84], [-3.229, 7.665, -12.817], [-2.397, 9.462, -11.856], [-1.24, 7.591, -11.668], [0.195, 5.704, -11.569], [-1.505, 3.026, -11.333], [1.392, 3.065, -11.323], [-0.043, 2.33, -11.298], [-3.621, 5.671, -11.248], [-0.227, 0.797, -10.98], [-1.754, 3.523, -9.906], [1.696, 3.351, -9.814], [-1.508, 5.052, -9.638], [1.468, 4.881, -9.531], [-2.858, 7.918, -9.514], [-0.498, 0.586, -9.423], [-0.341, 8.053, -9.453], [-2.838, 5.848, -9.389], [0.002, 5.424, -9.3], [-0.108, 2.563, -9.09], [-3.255, 5.21, -7.512], [-3.173, 8.439, -7.556], [-3.275, 3.209, -7.534], [-3.228, 10.392, -7.443], [-0.011, 3.186, -7.297], [-0.024, 5.156, -7.247], [-4.855, 5.839, -6.607], [1.638, 5.825, -6.535], [-1.666, 5.837, -6.52], [-4.765, 7.821, -6.54], [-1.619, 7.819, -6.523], [-1.707, 2.58, -6.497], [-1.629, 5.219, -4.622], [-1.629, 3.245, -4.669], [-4.857, 5.238, -4.667], [-1.618, 8.483, -4.69], [1.627, 5.21, -4.621], [1.631, 3.235, -4.691], [-3.239, 2.62, -3.74], [0.0, 5.866, -3.74], [-3.239, 7.846, -3.74], [-3.239, 5.866, -3.74], [0.0, 2.62, -3.74], [0.0, 0.64, -3.74], [0.0, 5.233, -1.87], [0.0, 3.253, -1.87], [-3.239, 5.233, -1.87], [-3.239, 3.253, -1.87], [0.0, 0.008, -1.87], [-3.239, 8.479, -1.87], [-1.619, 2.62, -0.935], [1.619, 5.866, -0.935], [-1.619, 7.846, -0.935], [-1.619, 5.866, -0.935], [1.619, 2.62, -0.935], [-4.858, 5.866, -0.935], [1.619, 5.233, 0.935], [1.619, 3.253, 0.935], [-1.619, 5.233, 0.935], [-1.619, 3.253, 0.935], [-4.858, 5.233, 0.935], [-1.619, 8.479, 0.935], [0.0, 2.62, 1.87], [0.0, 0.64, 1.87], [-3.239, 2.62, 1.87], [0.0, 5.866, 1.87], [-3.239, 7.846, 1.87], [-3.239, 5.866, 1.87], [0.0, 0.008, 3.74], [-3.239, 8.479, 3.74], [0.0, 5.233, 3.74], [0.0, 3.253, 3.74], [-3.239, 5.233, 3.74], [-3.239, 3.253, 3.74], [1.618, 2.614, 4.662], [-4.854, 5.866, 4.675], [-1.604, 2.601, 4.604], [1.609, 5.854, 4.696], [-1.635, 7.825, 4.599], [-1.613, 5.853, 4.698], [1.608, 5.146, 6.504], [-1.644, 5.184, 6.526], [-4.814, 5.216, 6.51], [-1.638, 8.457, 6.532], [-1.578, 3.214, 6.56], [1.596, 3.184, 6.633], [-0.0, 7.689, 7.068], [0.0, 0.546, 7.375], [-3.223, 5.822, 7.458], [-0.004, 5.812, 7.484], [-3.231, 7.817, 7.47], [-0.008, 2.535, 7.515], [-0.078, 0.291, 9.26], [-0.049, 5.648, 9.41], [-3.156, 5.812, 9.436], [-2.847, 7.765, 9.46], [-0.511, 2.365, 9.492], [-1.518, 8.428, 9.847], [-4.785, 4.761, 9.871], [-0.083, 7.736, 9.916], [-1.821, 3.1, 9.92], [-1.635, 4.671, 10.055], [1.58, 4.963, 10.216], [0.096, 2.319, 10.966], [-5.008, 6.878, 11.101], [-3.814, 8.569, 11.233], [-4.851, 5.311, 11.358], [-0.083, 7.737, 11.586], [-1.257, 4.471, 11.62], [1.258, 5.555, 11.653], [-1.439, 2.376, 12.714], [-1.952, 8.394, 12.871], [-0.647, 6.104, 12.953], [-3.066, 4.589, 12.956], [3.062, 5.231, 12.993], [0.643, 3.844, 13.015], [-4.294, 6.845, 13.075], [1.249, 5.778, 14.217], [-0.129, 7.948, 14.228], [-2.461, 6.454, 14.259], [-1.194, 4.226, 14.243], [-3.869, 8.696, 14.302], [0.233, 1.924, 14.301], [-4.821, 4.978, 14.33], [-4.341, 6.839, 15.588], [0.731, 3.859, 15.574], [-0.618, 6.084, 15.559], [-2.007, 8.322, 15.567], [3.039, 5.326, 15.613], [-1.571, 2.376, 15.573], [-2.97, 4.589, 15.612], [-4.814, 4.964, 16.912], [0.279, 1.98, 16.901], [-1.105, 4.229, 16.912], [-2.482, 6.46, 16.896], [-3.881, 8.69, 16.906], [1.21, 5.731, 16.916], [-0.17, 7.949, 16.912], [-4.346, 6.827, 18.226], [0.749, 3.847, 18.226], [-0.639, 6.09, 18.211], [-2.034, 8.317, 18.213], [3.058, 5.338, 18.225], [-1.555, 2.373, 18.238], [-2.954, 4.602, 18.229], [-4.814, 4.958, 19.534], [0.278, 1.975, 19.561], [-1.096, 4.254, 19.559], [-2.49, 6.443, 19.553], [-3.867, 8.679, 19.535], [1.222, 5.728, 19.536], [-0.184, 7.966, 19.503], [-4.355, 6.799, 20.886], [0.797, 3.854, 20.844], [-0.597, 6.149, 20.858], [-2.022, 8.317, 20.843], [3.065, 5.32, 20.877], [-1.598, 2.388, 20.864], [-2.999, 4.572, 20.884]]}, "structure_relaxed_in_r2scan": {"lattice_angstrom": [[3.239, 5.226, 0.0], [-6.478, 5.226, 0.0], [0.971, 0.493, 36.551]], "species": ["Be", "Be", "Be", "Be", "Be", "Be", "Be", "Cu", "Cu", "Cu", "Cu", "Cu", "Cu", "Cu", "Be", "Be", "Zn", "Be", "Be", "O", "Zn", "Be", "O", "O", "Be", "Be", "Zn", "O", "Zn", "O", "O", "Zn", "Zn", "O", "O", "Zn", "O", "Zn", "O", "O", "O", "Zn", "Zn", "Zn", "Zn", "O", "Zn", "O", "Zn", "O", "Zn", "O", "Zn", "O", "Zn", "O", "Zn", "O", "Zn", "O", "Zn", "O", "Zn", "O", "Zn", "O", "Zn", "O", "Zn", "O", "Zn", "O", "Zn", "O", "Zn", "O", "Zn", "O", "Zn", "O", "Zn", "O", "Zn", "O", "Zn", "O", "Zn", "O", "Zn", "O", "Zn", "O", "Zn", "Zn", "Zn", "O", "O", "O", "Zn", "O", "O", "O", "Zn", "Zn", "Zn", "Zn", "Zn", "O", "O", "Be", "O", "O", "Be", "O", "O", "Be", "O", "Zn", "Be", "Be", "Be", "Be", "Cu", "Cu", "Cu", "Cu", "Cu", "Cu", "Cu", "Be", "Be", "Be", "Be", "Be", "Be", "Be", "Cu", "Cu", "Cu", "Cu", "Cu", "Cu", "Cu", "Be", "Be", "Be", "Be", "Be", "Be", "Be", "Cu", "Cu", "Cu", "Cu", "Cu", "Cu", "Cu", "Be", "Be", "Be", "Be", "Be", "Be", "Be", "Cu", "Cu", "Cu", "Cu", "Cu", "Cu", "Cu"], "cartesian_positions_angstrom": [[-2.02, 3.848, -14.469], [-3.433, 5.959, -14.427], [-0.711, 1.419, -14.393], [0.289, 5.326, -14.311], [1.667, 2.965, -14.35], [-2.631, 9.581, -14.282], [-1.29, 7.425, -14.185], [-0.194, 3.469, -13.171], [0.773, 7.343, -13.16], [-3.833, 4.097, -13.08], [-5.31, 6.202, -13.028], [-1.754, 5.516, -12.919], [2.094, 4.805, -12.825], [-3.225, 7.666, -12.821], [-2.412, 9.468, -11.856], [-1.254, 7.566, -11.667], [0.204, 5.711, -11.61], [-1.532, 3.09, -11.329], [1.406, 3.062, -11.316], [-0.071, 2.377, -11.28], [-3.649, 5.714, -11.244], [-0.213, 0.827, -10.997], [-1.759, 3.56, -9.873], [1.692, 3.364, -9.789], [-1.512, 5.101, -9.69], [1.472, 4.905, -9.587], [-2.845, 7.924, -9.534], [-0.494, 0.609, -9.421], [-0.325, 8.014, -9.476], [-2.847, 5.87, -9.363], [0.008, 5.448, -9.3], [-0.114, 2.607, -9.102], [-3.26, 5.193, -7.537], [-3.173, 8.453, -7.544], [-3.278, 3.195, -7.524], [-3.22, 10.405, -7.49], [-0.013, 3.19, -7.286], [-0.027, 5.17, -7.28], [-4.854, 5.844, -6.607], [1.642, 5.818, -6.535], [-1.669, 5.83, -6.515], [-4.762, 7.828, -6.557], [-1.625, 7.816, -6.532], [-1.705, 2.575, -6.506], [-1.629, 5.216, -4.638], [-1.629, 3.241, -4.66], [-4.857, 5.239, -4.689], [-1.619, 8.483, -4.679], [1.628, 5.209, -4.64], [1.631, 3.232, -4.683], [-3.239, 2.62, -3.74], [0.0, 5.866, -3.74], [-3.239, 7.846, -3.74], [-3.239, 5.866, -3.74], [0.0, 2.62, -3.74], [0.0, 0.64, -3.74], [0.0, 5.233, -1.87], [0.0, 3.253, -1.87], [-3.239, 5.233, -1.87], [-3.239, 3.253, -1.87], [0.0, 0.008, -1.87], [-3.239, 8.479, -1.87], [-1.619, 2.62, -0.935], [1.619, 5.866, -0.935], [-1.619, 7.846, -0.935], [-1.619, 5.866, -0.935], [1.619, 2.62, -0.935], [-4.858, 5.866, -0.935], [1.619, 5.233, 0.935], [1.619, 3.253, 0.935], [-1.619, 5.233, 0.935], [-1.619, 3.253, 0.935], [-4.858, 5.233, 0.935], [-1.619, 8.479, 0.935], [0.0, 2.62, 1.87], [0.0, 0.64, 1.87], [-3.239, 2.62, 1.87], [0.0, 5.866, 1.87], [-3.239, 7.846, 1.87], [-3.239, 5.866, 1.87], [0.0, 0.008, 3.74], [-3.239, 8.479, 3.74], [0.0, 5.233, 3.74], [0.0, 3.253, 3.74], [-3.239, 5.233, 3.74], [-3.239, 3.253, 3.74], [1.617, 2.614, 4.676], [-4.855, 5.869, 4.666], [-1.603, 2.607, 4.628], [1.612, 5.857, 4.686], [-1.634, 7.83, 4.62], [-1.613, 5.857, 4.687], [1.613, 5.154, 6.506], [-1.634, 5.191, 6.526], [-4.816, 5.216, 6.51], [-1.635, 8.458, 6.543], [-1.581, 3.22, 6.57], [1.596, 3.19, 6.63], [0.001, 7.714, 7.136], [0.005, 0.551, 7.385], [-3.222, 5.824, 7.45], [0.004, 5.82, 7.481], [-3.237, 7.823, 7.488], [-0.004, 2.546, 7.533], [-0.062, 0.301, 9.277], [-0.034, 5.627, 9.404], [-3.147, 5.805, 9.425], [-2.845, 7.764, 9.477], [-0.502, 2.378, 9.495], [-1.506, 8.42, 9.824], [-4.773, 4.744, 9.882], [-0.08, 7.733, 9.89], [-1.815, 3.101, 9.945], [-1.627, 4.679, 10.059], [1.595, 4.98, 10.244], [0.067, 2.293, 10.982], [-5.021, 6.866, 11.069], [-3.848, 8.554, 11.253], [-4.838, 5.314, 11.363], [-0.05, 7.757, 11.589], [-1.278, 4.451, 11.633], [1.248, 5.597, 11.67], [-1.423, 2.406, 12.707], [-1.959, 8.375, 12.862], [-0.647, 6.094, 12.928], [-3.082, 4.559, 12.962], [3.058, 5.244, 13.01], [0.658, 3.864, 13.017], [-4.301, 6.832, 13.093], [1.24, 5.806, 14.207], [-0.124, 7.919, 14.225], [-2.456, 6.435, 14.256], [-1.203, 4.24, 14.241], [-3.872, 8.685, 14.274], [0.241, 1.942, 14.296], [-4.834, 4.986, 14.309], [-4.337, 6.838, 15.592], [0.734, 3.866, 15.567], [-0.618, 6.086, 15.541], [-2.005, 8.329, 15.546], [3.029, 5.312, 15.604], [-1.561, 2.382, 15.564], [-2.994, 4.581, 15.59], [-4.817, 4.96, 16.931], [0.274, 1.986, 16.893], [-1.114, 4.239, 16.888], [-2.467, 6.445, 16.893], [-3.885, 8.696, 16.914], [1.196, 5.744, 16.916], [-0.171, 7.934, 16.908], [-4.339, 6.835, 18.213], [0.739, 3.843, 18.24], [-0.646, 6.08, 18.223], [-2.041, 8.309, 18.222], [3.046, 5.333, 18.212], [-1.548, 2.387, 18.253], [-2.956, 4.599, 18.242], [-4.828, 4.973, 19.557], [0.28, 1.944, 19.584], [-1.106, 4.27, 19.589], [-2.495, 6.43, 19.596], [-3.868, 8.676, 19.571], [1.229, 5.738, 19.553], [-0.192, 7.958, 19.516], [-4.357, 6.798, 20.924], [0.78, 3.855, 20.87], [-0.578, 6.156, 20.881], [-2.023, 8.31, 20.883], [3.05, 5.311, 20.896], [-1.608, 2.395, 20.888], [-3.018, 4.541, 20.919]]}}], "notes_on_the_results": {"notes": ["in cell 1 one or more of the contact's atoms have at least four O neighbours, as in their oxide, which the mixed layer's thickness can miss; the barrier is that of this reacted interface", "in cell 1 the two interfaces together hold much more O than the semiconductor's formula gives, as the search could add and remove atoms; a real contact with less O to draw on could have another barrier", "at electron barriers under 0.37 eV the Fermi level is inside r²SCAN's own conduction band, whose electrons may hold the barrier up", "in all of its cells the two crystals have mixed, so the interface isn't abrupt: the barrier there is that of the mixed layer found, and not of the contact's own crystal and face, and the interface energy includes the heat of that reaction, as far as this thin cell and short search let it go", "the search could add or remove atoms at the chemical potentials given, as if from a reservoir, and the interface energy includes what that gained; had the two crystals been their only source, with pure elements left over, the same cells would give −0.32 J/m², or less if those elements reacted in turn"]}, "run_times": ["structure search with the learned potential PET-MAD, 2 runs (171 to 208 atoms): 734 to 1,006 s each on 16 vCPUs (AMD EPYC).", "r²SCAN relaxation in our DFT code, 2 runs (171 to 208 atoms): 137 to 345 s each on 16 vCPUs (Intel Xeon).", "r²SCAN single point in our DFT code (208 atoms): 1,347 s on 16 vCPUs (Intel Xeon).", "r²SCAN single point in our DFT code (171 atoms): 264 s on 16 vCPUs (Intel Xeon)."]}